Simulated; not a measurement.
{"formula": "TaS2", "space_group": "R3m", "property": "band gap", "method": {"name": "HSE06, without phonons or spin–orbit coupling", "program": "dft", "known_error": "In our tests HSE06 left no gap in two magnets that are measured to have one of about 1 eV or more."}, "notes": ["The calculation keeps the crystal's symmetry, so it could miss a gap that needs orbitals or charges to order, or atoms to pair.", "Spin–orbit coupling, which is left out, can open a gap in a partly filled 4d or 5d shell.", "An atomic sphere holds only a third to three quarters of a 4d or 5d ion's spin."], "caution": "The crystal's structure or ground state is in some doubt; see the notes after the results.", "values": {"band_gap_eV": 0.0, "sizes_of_the_largest_moments_within_atomic_spheres_μB": {"Ta": 0.32}}, "structure": {"cell": {"a": 3.344, "c": 36.008}, "sites": [["Ta", "3a", 0, 0, 0], ["Ta", "3a", 0, 0, 0.166], ["S", "3a", 0, 0, 0.2909], ["S", "3a", 0, 0, 0.4564], ["S", "3a", 0, 0, 0.5423], ["S", "3a", 0, 0, 0.7091]], "relaxed_in": "r²SCAN+rVV10", "starting_structure": "a calculated one from the Materials Project"}, "ground_state": {"method": "r²SCAN+rVV10", "program": "dft", "energy_above_hull_meV_per_atom": 6, "band_gap_eV": 0.0, "band_gap_with_spin_orbit_eV": 0.0, "magnetic_order": "ferromagnetic"}, "notes_on_the_results": {"notes": ["Neither spin has a gap at the Fermi level in HSE06.", "The remaining notes are on the crystal's structure and ground state.", "The crystal lies 6 meV per atom above another structure of this formula, a measured one (COD 9007815) in space group P6_3/mmc.", "DFT often gives a metal weak moments that the real one lacks, so this one's may not be real."]}, "run_times": {"this_property": ["HSE06 single point with band energies, 2 runs (6 atoms, 128 k-points, bands at 6 k-points, spin-polarised): 86 s to 2.6 min each on 16 vCPUs.", "PBEsol+U single point, 8 runs (6 atoms, 25 k-points, spin-polarised): 2 to 10 s each on 4 vCPUs (AMD EPYC), summing to 45 s.", "PBEsol+U search for the lowest filling of the orbitals (6 atoms, 25 k-points, spin-polarised, light settings): 23 s on 4 vCPUs (AMD EPYC).", "Together these used 69 vCPU-minutes."]}}